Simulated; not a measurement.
{"formula": "SrCa7Mn7TiO22", "space_group": "Cm", "property": "magnetic ground state among collinear orders", "method": {"name": "r²SCAN+U (U = 1.7 eV on Mn and 1.4 eV on Ti)", "program": "dft", "known_error": "On oxides and halides with a U in our tests, it told rightly whether a magnet has a net moment or is an antiferromagnet in 158 of 184, missed measured ordered moments by 0.3 μB on average, and gave an order to 10 of 11 that really have none. Its competing phases and elements may have used any of our builds. Put on one zero, their energies agreed within 0.13 meV per atom in nine of ten, but about one magnetic run in fifty ended in another state."}, "notes": ["The moments are spins alone, and a site's is that within a sphere whose radius is about 0.4 of its atom's shortest bond.", "A label such as Mn1 counts that element's sites, in the structure's order.", "The polarisation is averaged over about 0.1 eV."], "caution": "Some of these results are doubtful; see the notes after them.", "structure": {"cell": {"a": 10.622, "b": 10.658, "c": 7.659, "beta": 89.96}, "sites": [["Sr", "2a", -0.0081, 0, -0.0233], ["Ca", "2a", -0.003, 0, 0.4827], ["Ca", "2a", 0.4768, 0, 0.4808], ["Ca", "2a", 0.5008, 0, 0.9758], ["Ca", "4b", 0.2407, 0.2461, 0.9762], ["Ca", "4b", 0.2561, 0.2383, 0.4828], ["Mn", "2a", 0.2456, 0, 0.7259], ["Mn", "2a", 0.2456, 0, 0.2322], ["Mn", "2a", 0.7447, 0, 0.7214], ["Mn", "4b", 0.4994, 0.2497, 0.223], ["Mn", "4b", 0.5, 0.2486, 0.7322], ["Ti", "2a", 0.7386, 0, 0.2556], ["O", "2a", 0.2129, 0, 0.4782], ["O", "2a", 0.6937, 0, 0.4744], ["O", "4b", 0.1265, 0.1268, 0.7723], ["O", "4b", 0.1259, 0.376, 0.1696], ["O", "4b", 0.1265, 0.3761, 0.7884], ["O", "4b", 0.1275, 0.1266, 0.1767], ["O", "4b", 0.3756, 0.1231, 0.2559], ["O", "4b", 0.3756, 0.1229, 0.7059], ["O", "4b", 0.3735, 0.3762, 0.2581], ["O", "4b", 0.3731, 0.3758, 0.6892], ["O", "4b", 0.5351, 0.2456, 0.4766], ["O", "4b", 0.4574, 0.2524, 0.9778]], "relaxed_in": "r²SCAN+U (U = 1.7 eV on Mn and 1.4 eV on Ti)", "starting_structure": "a calculated one from the Materials Project"}, "values": {"magnetic_order": "ferrimagnetic", "kind_of_order_is_decided_in_this_method": false, "net_moment_μB_per_formula_unit": 17.0, "magnetisation_T": 0.46, "site_moments_μB": {"Mn1": -3.02, "Mn2": 3.1, "Mn3": 3.21, "Mn4": 2.85, "Mn5": 2.85, "Ti": 0.04, "O2": 0.04, "O12": -0.04}, "spin_polarisation_at_fermi_level_percent": 100, "whole_band_gap_of_the_insulating_spin_eV": 1.52, "list_of_orders": [{"order": "parallel spins", "energy_meV_per_magnetic_atom": 0}, {"order": "spins opposed in none of the Mn1–Mn2 pairs at 3.67 Å, all of the Mn3–Mn5 pairs at 3.74 Å, none of the Mn1–Mn5 pairs at 3.75 Å, none of the Mn2–Mn4 pairs at 3.75 Å and none of the Mn1–Mn5 pairs at 3.82 Å", "energy_meV_per_magnetic_atom": 9.4}, {"order": "the ground state's order (spins opposed in all of the Mn1–Mn2 pairs at 3.67 Å, none of the Mn3–Mn5 pairs at 3.74 Å, all of the Mn1–Mn5 pairs at 3.75 Å, none of the Mn2–Mn4 pairs at 3.75 Å and all of the Mn1–Mn5 pairs at 3.82 Å)", "energy_meV_per_magnetic_atom": 12.3}, {"order": "spins opposed in all of the Mn1–Mn2 pairs at 3.67 Å, all of the Mn3–Mn5 pairs at 3.74 Å, all of the Mn1–Mn5 pairs at 3.75 Å, all of the Mn2–Mn4 pairs at 3.75 Å and all of the Mn1–Mn5 pairs at 3.82 Å", "energy_meV_per_magnetic_atom": 95}]}, "ground_state": {"method": "r²SCAN+U", "program": "dft", "energy_above_hull_meV_per_atom": 89}, "notes_on_the_results": {"notes": ["By their coarse meshes of k-points, the list's energies can be several meV off.", "The crystal's relaxation moved far from the starting structure.", "The magnetic order is undecided, since the lowest states are too close to rank with confidence. One of them has a net moment of 9.0 μB per formula unit, and the values are for another. Spins are parallel out to 3.71 Å, and opposed in all of the Mn1–Mn5 pairs at 3.74 Å and in none of the Mn4–Mn5 pairs at 3.76 Å. The pairs that O bridges at over 140° are Mn–O–Mn at 3.71 to 3.90 Å (151 to 163°), all parallel; Mn–O–Mn at 3.74 Å (156 to 160°), half opposed; and Mn–O–Mn at 3.79 Å (159 to 169°), 3/5 opposed.", "This is the lowest state found from 44 collinear starts. The list's distances and energies, per Mn, are from rougher runs with fewer k-points, on the structure relaxed from parallel spins. With the two compared states relaxed and with the full k-points, this state lies 6.9 meV per Mn below parallel spins. The list leaves out further states, from +12.5 up.", "This order ends lower than in the list, after a relaxation that shifts atoms by up to 0.05 Å.", "The electrons with a U may settle in several states, and this is the lowest that a search found in this cell.", "It is a half-metal, with its gap in the minority spin.", "The crystal comes out as a metal with its U, which suits insulators: a U favours moments, and an order of charges or orbitals that would open a gap can be missed."]}}